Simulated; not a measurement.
{"formula": "BaHfF6", "space_group": "R-3m", "property": "refractive index and optical absorption", "method": {"name": "r²SCAN by independent particles, moved to HSE06's gap, without excitons, local fields, phonons or spin–orbit coupling", "program": "dft", "known_error": "In our tests on 54 crystals with direct gaps over 1.2 eV, it missed the refractive index measured below the gap by 3% on average, while Abbe numbers were about a quarter too high, and absorption near the edge was often only half the measured."}, "notes": ["The onsets rest on HSE06's gap, which is too narrow in such halides, and leave out excitons, which lower a real edge and so take back part of that error. In our tests on five, that gap lay from 1.5 eV under the measured edge of absorption to 0.3 above it.", "The remaining notes are on the crystal's structure and ground state.", "The gap of a halide in r²SCAN is typically 25 to 35% too narrow, by our tests."], "values": {"refractive_index_at_long_wavelengths": 1.52, "electronic_permittivity": 2.32, "refractive_index_at_589_nm": 1.53, "refractive_index_at_589_nm_by_polarisation": {"across c": 1.52, "along c": 1.55}, "birefringence_at_long_wavelengths": 0.025, "birefringence_at_589_nm": 0.026, "abbe_number": 93, "onset_of_direct_absorption_at_1_per_μm_eV": 9.74, "onset_above_band_gap_eV": 0.44, "onset_of_direct_absorption_at_10_per_μm_eV": 9.88, "direct_absorption_at_589_nm_per_μm": 0, "efficiency_of_an_ideal_solar_cell_0.5_μm_thick_by_direct_absorption_percent": 0.0}, "structure": {"cell": {"a": 7.537, "c": 7.525}, "sites": [["Ba", "3a", 0, 0, 0], ["Hf", "3b", 0, 0, 0.5], ["F", "18h", 0.1204, 0.8796, 0.6643]], "relaxed_in": "r²SCAN", "starting_structure": "a calculated one from the Alexandria database"}, "ground_state": {"method": "r²SCAN", "program": "dft", "energy_above_hull_meV_per_atom": 36, "magnetic_order": "none"}, "notes_on_the_results": {"notes": ["Every transition is moved up by 1.46 eV, which makes the least direct gap 9.30 eV, as in HSE06. That is also its band gap.", "The transition across r²SCAN's least direct gap, at Γ, is forbidden or nearly so: its Kane energy 2|p|²/m is under 0.01 eV. The first transition at that point whose mean Kane energy is 1 eV or more lies 0.39 eV higher.", "Direct absorption that is under 1 per μm, but can still matter in a thick piece, begins at the least direct gap of 9.30 eV.", "Some polarisation reaches 1 per μm at 9.72 eV, and at 9.83 eV all of them do, a spread of 0.11 eV. By axis, it is first reached at 9.72 eV across c and 9.83 eV along c.", "Up to 16 eV, the mean ε₂, smoothed by 0.1 eV, has peaks of 4.3 at 10.8 eV, 2.7 at 13.4 eV and 2.7 at 15.2 eV.", "The remaining notes are on the crystal's structure and ground state.", "The crystal lies 36 meV per atom above another structure of this formula, one built by analogy with a form of BaZrF₆, in space group P2_1/c."]}, "run_times": {"this_property": ["HSE06 single point with band energies (8 atoms, 54 k-points, bands at 5 k-points): 11 s on 16 vCPUs (AMD EPYC).", "r²SCAN single point with independent-particle optics (8 atoms, 175 k-points, 81 bands, k·p interpolation between the k-points): 36 s on 4 vCPUs (AMD EPYC).", "r²SCAN single point with independent-particle optics (8 atoms, 175 k-points, 1 k-point for the optics, 32 empty bands): 9 s on 4 vCPUs (AMD EPYC).", "Together these used 5.9 vCPU-minutes."]}}